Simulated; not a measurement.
{"formula": "K3TlBr6", "space_group": "P2_1/c", "property": "spin–orbit splittings at the band edges", "method": {"name": "r²SCAN with spin–orbit coupling", "program": "dft", "known_error": "In our tests on 11 semiconductors with no atom heavier than tellurium, r²SCAN's split-off energies were typically 5% under the measured ones (in Carrier and Wei, arXiv:cond-mat/0403409), while its gaps are usually too narrow, and its spin splittings have had only one test against measurement (Sakano et al., arXiv:1205.3005)."}, "notes": ["The bands, and so the gap, were made self-consistent with spin–orbit coupling, with no atom moved.", "The crystal has an inversion, which with time reversal keeps every level twofold, so no band's spins are split.", "Coordinates of k are in the reciprocal axes of the conventional cell.", "The remaining notes are on the crystal's structure and ground state.", "The gap of a halide in r²SCAN+rVV10 is typically 25 to 35% too narrow, by our tests."], "caution": "The crystal's structure or ground state is in some doubt; see the notes after the results.", "values": {"r²SCAN_gap_without_the_coupling_eV": 2.22, "r²SCAN_gap_with_the_coupling_eV": 2.17, "valence_top_at": "zone-boundary point k = (0, 0.5, 0.5)", "conduction_bottom_at": "Γ", "valence_spin_splitting_meV": 0, "valence_spin_splitting_coefficient_α_eV_Å": 0, "conduction_spin_splitting_meV": 0, "conduction_spin_splitting_coefficient_α_eV_Å": 0}, "structure": {"cell": {"a": 7.476, "b": 8.321, "c": 13.072, "beta": 123.1}, "sites": [["K", "2a", 0, 0, 0], ["K", "4e", 0.2073, 0.0967, 0.7488], ["Tl", "2d", 0.5, 0, 0.5], ["Br", "4e", 0.1378, 0.1664, 0.4432], ["Br", "4e", 0.2745, 0.7108, 0.4288], ["Br", "4e", 0.4067, 0.05, 0.2682]], "relaxed_in": "r²SCAN+rVV10", "starting_structure": "a calculated one from the Alexandria database"}, "ground_state": {"method": "r²SCAN+rVV10", "program": "dft", "energy_above_hull_meV_per_atom": 4, "magnetic_order": "none"}, "notes_on_the_results": {"notes": ["Without the coupling, neither edge is a threefold level that lies clear of the other bands, so no split-off energy is given.", "The remaining notes are on the crystal's structure and ground state.", "Learned potentials relaxed some other structures of this formula and put them higher, and DFT didn't calculate them, so one may still be lower."]}, "run_times": {"this_property": ["r²SCAN single point (20 atoms, 18 k-points): 16 s on 4 vCPUs (Intel Xeon).", "r²SCAN single point (20 atoms, 60 k-points): 7 s on 16 vCPUs (AMD EPYC).", "r²SCAN single point with band energies, 2 runs (20 atoms, 18 k-points): 7 s (bands at 29 k-points) and 12 s (bands at 69 k-points) on 16 vCPUs (AMD EPYC).", "r²SCAN+SOC single point with band energies (20 atoms, 18 k-points, with a search for the band edges over many further k-points): 29 s on 16 vCPUs (Intel Xeon).", "Together these used 16 vCPU-minutes."]}}